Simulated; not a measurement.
{"material": "amorphous B₀.₅Be₀.₅O₀.₉₁N₀.₂₃ on 4H-SiC", "family": "amorphous insulators on GaN and silicon carbide", "design": {"channel": "4H-SiC", "host": "B", "guest": "Be", "share": 0.5, "nitrogen": 0.2}, "what": "one cell of amorphous B₀.₅Be₀.₅O₀.₉₁N₀.₂₃", "formula": "Be34B34N16O61", "method": "Quenched from the melt with the learned potential PET-MAD, which also gave the vibrations, and relaxed with its cell in r²SCAN (our DFT code). The gap with vibrations is from one snapshot, so its difference from the gap at rest is noisy. A gap is at Γ. It passes over one filled level for every 20 anions, and up to as many empty ones that are spread over fewer than ten atoms. The optical permittivity is from r²SCAN in VASP.", "check_against_measurements": {"summary": "Barriers for holes were compared with 18 photoemission values from three groups, mostly of simple oxides on GaN. A change of insulator within one group's values was 0.63 eV off, against 1.03 eV for predicting no change, but among the metal oxides alone it was hardly better than predicting no change. Barriers for electrons failed the same check (1.6 eV off, no better than no change), and oxynitrides, the interface's own dipole and the other properties are unchecked.", "properties": {"barrier for holes": {"bar": "missed, with an error in a change of 0.63 eV, where 0.5 was allowed and predicting no change gives 1.03", "least_change_taken_as_resolved": "0.65 eV"}}, "failed": {"barrier for electrons": "an error in a change of 1.63 eV, against a bar of 0.50 and 1.60 for predicting no change"}}, "known_limit": "Against 12 measured cases on GaN and SiC, ten of this method's conduction edges were within about 0.8 eV, as often high as low. MgO's was about 3 eV too low, and that of an oxide of Al and Ti 1.5 eV too high. So a change in the barrier for electrons between insulators was no better than predicting none.", "caveats": ["By our own rule, a cell is partly crystallised if its cations' strongest Bragg peak is over half a perfect crystal's. Glassy ones have 0.15 to 0.4 of it, and some lie between.", "The hybrid's gaps of these glasses can miss those of real films by about 2 eV either way. Silica's is 9.9 eV against a measured 8.9 (Afanas'ev and Stesmans, 2000), and MgO's barriers on GaN are 2.3 eV for holes and 0.1 for electrons, against a measured 1.2 and 2.8 (Supardan and colleagues, 2019)."], "quench_ps": 14.4, "partly_crystallised": false, "density_g_cm3": 2.01, "optical_permittivity_zz": 2.541, "gap_ev": {"r2scan": 4.783, "hse06": 5.777, "dielectric_dependent_pbe0": 7.798, "dielectric_dependent_pbe0_with_vibrations": 7.285}, "cations": {"B": {"anions_around": 2.941, "median_bond_angstrom": 1.402}, "Be": {"anions_around": 3.5, "median_bond_angstrom": 1.62}}, "largest_force_left_ev_angstrom": 0.047, "structure_from_learned_potential": {"lattice_angstrom": [[11.615, 0.0, 0.0], [0.0, 11.615, 0.0], [0.0, 0.0, 11.615]], "sites_fractional": [["B", 0.1419, 0.1909, 0.6347], ["Be", 0.8902, 0.6983, 0.6204], ["O", 0.1229, 0.4991, 0.0842], ["O", 0.7166, 0.0988, 0.1735], ["O", 0.214, 0.8893, 0.267], ["N", 0.9552, 0.1723, 0.9158], ["O", 0.6549, 0.883, 0.926], ["O", 0.5804, 0.1746, 0.3418], ["Be", 0.0725, 0.6018, 0.5564], ["O", 0.0182, 0.6382, 0.2003], ["O", 0.7709, 0.6384, 0.9008], ["Be", 0.6632, 0.9962, 0.2264], ["O", 0.8652, 0.0048, 0.3361], ["Be", 0.2753, 0.7333, 0.9732], ["O", 0.1463, 0.6924, 0.9699], ["O", 0.6788, 0.0869, 0.9391], ["O", 0.5871, 0.9698, 0.3313], ["Be", 0.5869, 0.4563, 0.1565], ["Be", 0.526, 0.9516, 0.7248], ["B", 0.1832, 0.0899, 0.9804], ["Be", 0.2649, 0.8177, 0.5126], ["O", 0.8184, 0.7179, 0.7321], ["Be", 0.2869, 0.5917, 0.545], ["O", 0.0716, 0.8449, 0.1365], ["B", 0.6137, 0.6139, 0.3289], ["O", 0.1134, 0.0988, 0.076], ["O", 0.0369, 0.1409, 0.7035], ["N", 0.2828, 0.8232, 0.0813], ["B", 0.5152, 0.1274, 0.5489], ["Be", 0.0481, 0.8045, 0.4877], ["B", 0.8804, 0.5217, 0.4678], ["B", 0.4176, 0.4605, 0.6648], ["B", 0.3827, 0.0799, 0.8729], ["N", 0.9939, 0.6277, 0.848], ["B", 0.7421, 0.6427, 0.7864], ["B", 0.0482, 0.3594, 0.2316], ["O", 0.3212, 0.7213, 0.5844], ["N", 0.2027, 0.1043, 0.572], ["O", 0.9513, 0.3506, 0.6678], ["O", 0.8376, 0.1449, 0.6515], ["Be", 0.1921, 0.5729, 0.0107], ["B", 0.7479, 0.7861, 0.1615], ["O", 0.8267, 0.62, 0.5281], ["O", 0.6395, 0.511, 0.2773], ["B", 0.5388, 0.0736, 0.3699], ["O", 0.8494, 0.7947, 0.214], ["B", 0.0424, 0.5666, 0.7662], ["B", 0.5595, 0.6235, 0.6959], ["B", 0.662, 0.9896, 0.8791], ["Be", 0.8661, 0.8587, 0.3482], ["O", 0.9594, 0.7929, 0.9505], ["Be", 0.9935, 0.7606, 0.2289], ["O", 0.4858, 0.5565, 0.6373], ["O", 0.6041, 0.3418, 0.9009], ["B", 0.1237, 0.0154, 0.5321], ["B", 0.362, 0.1231, 0.0775], ["N", 0.1564, 0.3106, 0.6351], ["Be", 0.7287, 0.5924, 0.0176], ["B", 0.9427, 0.1077, 0.6179], ["B", 0.4379, 0.2779, 0.21], ["O", 0.3222, 0.597, 0.0019], ["Be", 0.5358, 0.672, 0.1382], ["O", 0.6485, 0.6379, 0.4378], ["O", 0.489, 0.5516, 0.1128], ["Be", 0.8816, 0.7142, 0.8605], ["O", 0.782, 0.796, 0.4323], ["O", 0.37, 0.87, 0.4324], ["O", 0.8152, 0.4523, 0.4092], ["Be", 0.6865, 0.1145, 0.6788], ["O", 0.9319, 0.1689, 0.1768], ["O", 0.9046, 0.9901, 0.0793], ["N", 0.7949, 0.2953, 0.8291], ["O", 0.1376, 0.085, 0.8692], ["Be", 0.8601, 0.2721, 0.7103], ["Be", 0.974, 0.1063, 0.0449], ["B", 0.2359, 0.3794, 0.5558], ["B", 0.1886, 0.8527, 0.1544], ["O", 0.0618, 0.0496, 0.3221], ["O", 0.4325, 0.4304, 0.9622], ["Be", 0.6494, 0.2301, 0.2403], ["B", 0.7502, 0.6909, 0.4626], ["O", 0.1786, 0.6031, 0.4682], ["Be", 0.5553, 0.8461, 0.2706], ["O", 0.9471, 0.3682, 0.1759], ["Be", 0.3368, 0.8937, 0.3076], ["B", 0.3972, 0.8293, 0.1162], ["Be", 0.4764, 0.2464, 0.7311], ["B", 0.8602, 0.2803, 0.1595], ["O", 0.4893, 0.7754, 0.059], ["Be", 0.7453, 0.42, 0.3094], ["O", 0.4636, 0.906, 0.6061], ["O", 0.5491, 0.3234, 0.1831], ["Be", 0.7057, 0.3651, 0.9982], ["B", 0.4917, 0.39, 0.868], ["B", 0.0592, 0.3877, 0.6636], ["Be", 0.9724, 0.8824, 0.0522], ["O", 0.4363, 0.1952, 0.6062], ["O", 0.6903, 0.4779, 0.0605], ["O", 0.3179, 0.7746, 0.851], ["Be", 0.725, 0.1403, 0.0451], ["Be", 0.0693, 0.1453, 0.2139], ["Be", 0.6146, 0.8267, 0.0314], ["O", 0.4316, 0.8778, 0.2193], ["B", 0.4137, 0.5266, 0.0239], ["O", 0.121, 0.268, 0.2514], ["B", 0.4316, 0.9438, 0.5005], ["N", 0.1517, 0.9007, 0.496], ["N", 0.4558, 0.3861, 0.7546], ["O", 0.3579, 0.3344, 0.2725], ["Be", 0.1119, 0.9191, 0.3519], ["Be", 0.8573, 0.0559, 0.1942], ["O", 0.7655, 0.3038, 0.2443], ["O", 0.9951, 0.5179, 0.4759], ["N", 0.4451, 0.0612, 0.4598], ["N", 0.3073, 0.0802, 0.9817], ["O", 0.012, 0.7246, 0.5847], ["Be", 0.1185, 0.4929, 0.411], ["N", 0.0849, 0.5117, 0.6779], ["B", 0.0362, 0.1361, 0.8356], ["O", 0.0928, 0.4646, 0.2758], ["O", 0.6223, 0.2272, 0.7324], ["Be", 0.2374, 0.326, 0.3189], ["B", 0.0754, 0.5433, 0.1803], ["N", 0.321, 0.4586, 0.5877], ["N", 0.7984, 0.2647, 0.0389], ["N", 0.4134, 0.165, 0.1641], ["O", 0.6987, 0.7034, 0.0912], ["B", 0.674, 0.2849, 0.8179], ["Be", 0.4336, 0.7686, 0.6329], ["N", 0.4203, 0.9684, 0.824], ["O", 0.4177, 0.1769, 0.8309], ["O", 0.646, 0.9992, 0.7578], ["O", 0.6219, 0.0976, 0.5643], ["O", 0.197, 0.375, 0.4403], ["O", 0.6638, 0.8739, 0.1693], ["O", 0.5348, 0.7363, 0.7078], ["B", 0.041, 0.7066, 0.9273], ["O", 0.5576, 0.7026, 0.2701], ["B", 0.8549, 0.2457, 0.925], ["B", 0.3663, 0.87, 0.8423], ["B", 0.964, 0.0422, 0.3933], ["O", 0.6599, 0.5773, 0.7395], ["Be", 0.3352, 0.1313, 0.5423], ["N", 0.9925, 0.0527, 0.5182], ["O", 0.0032, 0.8224, 0.358]]}, "structure_after_r2scan": {"lattice_angstrom": [[11.441, 0.195, 0.158], [0.195, 11.564, 0.046], [0.158, 0.046, 11.709]], "sites_fractional": [["B", 0.1499, 0.1852, 0.6347], ["Be", 0.8777, 0.7016, 0.617], ["O", 0.1411, 0.4999, 0.0978], ["O", 0.7174, 0.1039, 0.1695], ["O", 0.214, 0.8845, 0.2606], ["N", 0.9667, 0.1752, 0.9177], ["O", 0.6606, 0.8718, 0.9221], ["O", 0.5868, 0.1806, 0.342], ["Be", 0.0661, 0.6008, 0.5591], ["O", 0.0271, 0.641, 0.2126], ["O", 0.7672, 0.6314, 0.8989], ["Be", 0.6551, 0.0003, 0.2086], ["O", 0.8653, 0.0118, 0.341], ["Be", 0.2643, 0.7364, 0.9635], ["O", 0.1355, 0.6916, 0.9769], ["O", 0.6949, 0.0749, 0.9352], ["O", 0.5831, 0.975, 0.3169], ["Be", 0.5772, 0.457, 0.1586], ["Be", 0.5336, 0.9159, 0.7317], ["B", 0.1921, 0.0846, 0.9833], ["Be", 0.2761, 0.8177, 0.4939], ["O", 0.8051, 0.7178, 0.7311], ["Be", 0.2889, 0.5919, 0.5443], ["O", 0.0677, 0.8465, 0.1353], ["B", 0.6055, 0.6185, 0.3245], ["O", 0.1194, 0.0961, 0.0784], ["O", 0.0459, 0.1351, 0.705], ["N", 0.2807, 0.8227, 0.0717], ["B", 0.5237, 0.1227, 0.5515], ["Be", 0.0497, 0.8032, 0.4881], ["B", 0.8772, 0.5264, 0.4635], ["B", 0.4018, 0.4655, 0.6944], ["B", 0.3935, 0.0731, 0.8754], ["N", 0.9929, 0.6357, 0.8432], ["B", 0.7294, 0.6447, 0.7896], ["B", 0.0504, 0.3584, 0.2344], ["O", 0.3341, 0.719, 0.562], ["N", 0.21, 0.099, 0.5673], ["O", 0.9531, 0.341, 0.6525], ["O", 0.8422, 0.1351, 0.6576], ["Be", 0.1924, 0.5751, 0.0115], ["B", 0.7548, 0.789, 0.1592], ["O", 0.8164, 0.6228, 0.5265], ["O", 0.6295, 0.5126, 0.277], ["B", 0.5415, 0.0804, 0.365], ["O", 0.8509, 0.8031, 0.2189], ["B", 0.0402, 0.5654, 0.7657], ["B", 0.5275, 0.6414, 0.7355], ["B", 0.6702, 0.9798, 0.8758], ["Be", 0.8624, 0.8662, 0.3528], ["O", 0.9476, 0.7958, 0.9513], ["Be", 0.9946, 0.7651, 0.233], ["O", 0.431, 0.5822, 0.7206], ["O", 0.6073, 0.3338, 0.9028], ["B", 0.1316, 0.0122, 0.5273], ["B", 0.3702, 0.1221, 0.0792], ["N", 0.1663, 0.3055, 0.6406], ["Be", 0.7299, 0.5902, 0.0198], ["B", 0.95, 0.1017, 0.6207], ["B", 0.4392, 0.2761, 0.2076], ["O", 0.3219, 0.5995, 0.9841], ["Be", 0.505, 0.6693, 0.1437], ["O", 0.6402, 0.6467, 0.4305], ["O", 0.4674, 0.5485, 0.121], ["Be", 0.8722, 0.7154, 0.8578], ["O", 0.7743, 0.8026, 0.434], ["O", 0.3773, 0.8792, 0.4149], ["O", 0.8172, 0.4651, 0.3951], ["Be", 0.6906, 0.1043, 0.6799], ["O", 0.9354, 0.1717, 0.1783], ["O", 0.9037, 0.9977, 0.0797], ["N", 0.8028, 0.2928, 0.8256], ["O", 0.1493, 0.077, 0.872], ["Be", 0.8647, 0.2647, 0.7063], ["Be", 0.9804, 0.1093, 0.0465], ["B", 0.2457, 0.3788, 0.5625], ["B", 0.1862, 0.8525, 0.149], ["O", 0.0648, 0.0494, 0.322], ["O", 0.4362, 0.4255, 0.9695], ["Be", 0.6539, 0.2312, 0.2364], ["B", 0.7417, 0.6967, 0.4596], ["O", 0.177, 0.6021, 0.4727], ["Be", 0.5502, 0.8528, 0.2577], ["O", 0.9529, 0.3706, 0.1726], ["Be", 0.3378, 0.9039, 0.2931], ["B", 0.3965, 0.8329, 0.1018], ["Be", 0.484, 0.2389, 0.7343], ["B", 0.8642, 0.2834, 0.1566], ["O", 0.4915, 0.768, 0.0514], ["Be", 0.7426, 0.4246, 0.305], ["O", 0.4622, 0.9039, 0.5934], ["O", 0.5502, 0.3221, 0.1776], ["Be", 0.6974, 0.3617, 0.0044], ["B", 0.4932, 0.3826, 0.8734], ["B", 0.0601, 0.3806, 0.661], ["Be", 0.9665, 0.8842, 0.0523], ["O", 0.441, 0.1886, 0.6133], ["O", 0.679, 0.4793, 0.06], ["O", 0.2828, 0.7879, 0.8389], ["Be", 0.7386, 0.134, 0.0379], ["Be", 0.0735, 0.1442, 0.2159], ["Be", 0.6226, 0.8149, 0.0293], ["O", 0.4304, 0.8898, 0.1987], ["B", 0.4075, 0.5251, 0.0225], ["O", 0.1231, 0.2648, 0.258], ["B", 0.4364, 0.9466, 0.4895], ["N", 0.1569, 0.896, 0.4902], ["N", 0.4544, 0.3782, 0.762], ["O", 0.3575, 0.3347, 0.2708], ["Be", 0.1125, 0.9164, 0.3495], ["Be", 0.8585, 0.061, 0.1986], ["O", 0.7671, 0.3084, 0.2412], ["O", 0.9922, 0.5178, 0.4798], ["N", 0.4531, 0.0662, 0.4589], ["N", 0.3178, 0.0769, 0.9862], ["O", 0.0028, 0.7259, 0.584], ["Be", 0.1203, 0.4914, 0.4172], ["N", 0.0779, 0.5053, 0.678], ["B", 0.0475, 0.1323, 0.8372], ["O", 0.0932, 0.4607, 0.2838], ["O", 0.6314, 0.2232, 0.7324], ["Be", 0.2373, 0.3253, 0.3238], ["B", 0.0853, 0.5442, 0.1912], ["N", 0.3264, 0.4613, 0.5969], ["N", 0.803, 0.2669, 0.0371], ["N", 0.4196, 0.161, 0.1667], ["O", 0.7202, 0.704, 0.0901], ["B", 0.6815, 0.2804, 0.817], ["Be", 0.4298, 0.7756, 0.6249], ["N", 0.4184, 0.9605, 0.8212], ["O", 0.4362, 0.1693, 0.8396], ["O", 0.649, 0.9878, 0.757], ["O", 0.6325, 0.0914, 0.5638], ["O", 0.206, 0.3762, 0.448], ["O", 0.6624, 0.8752, 0.1581], ["O", 0.5178, 0.7606, 0.723], ["B", 0.0333, 0.7092, 0.9271], ["O", 0.5467, 0.7067, 0.2635], ["B", 0.8624, 0.2493, 0.9231], ["B", 0.346, 0.8745, 0.8339], ["B", 0.9659, 0.0446, 0.3957], ["O", 0.6354, 0.5899, 0.7536], ["Be", 0.3437, 0.1301, 0.5438], ["N", 0.9987, 0.0515, 0.5184], ["O", 0.0027, 0.8251, 0.3609]]}, "run_times": ["r²SCAN and HSE06 on the channel's crystal in our DFT code (8 atoms): 8 s on 16 vCPUs (Intel Xeon).", "melt, quench and vibrations of the glass with PET-MAD, 6 runs (145 atoms): 2,279 to 2,402 s each on 4 vCPUs (AMD EPYC, Intel Xeon).", "r²SCAN relaxation of the glass in our DFT code, 6 runs (145 atoms): 237 to 448 s each on 16 vCPUs (Intel Xeon).", "levels of the glass in our DFT code, once with HSE06 and twice with dielectric-dependent PBE0, 6 runs (145 atoms): 210 to 900 s each on 16 vCPUs (Intel Xeon).", "melt and quench of the insulator on the channel with PET-MAD, 10 runs (316 atoms): 1,081 to 1,471 s each on 16 vCPUs (AMD EPYC, Intel Xeon).", "r²SCAN relaxation of the stack in our DFT code, 10 runs (412 atoms): 221 to 407 s each on 16 vCPUs (Intel Xeon)."]}